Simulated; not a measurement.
{"formula": "CaPuPd2P2", "space_group": "P-3m1", "property": "band gap", "method": {"name": "HSE06, without phonons or spin–orbit coupling", "program": "dft", "known_error": "In our tests HSE06 closed several narrow gaps, of up to 0.3 eV, and an optical one of 0.75 eV. A zero can also be false where the real crystal has a lower symmetry."}, "notes": ["The remaining notes are on the crystal's structure and ground state.", "A partly filled 5f shell has several states in r²SCAN, and a calculation can end in one that is up to 0.1 eV per atom above the lowest, with another gap and another ranking of the magnetic orders. In our tests, r²SCAN's volumes for metals with moments on plutonium ran from 6% too small to 10% too large.", "The ground state's moments on plutonium are the spins alone, without the orbital moments that spin–orbit coupling brings. The real moments on plutonium, and their order, may be quite different, and in many such metals they vanish.", "DFT can miss strong correlation in the 5f bands of plutonium, so the real states at the Fermi level may be quite different.", "r²SCAN can give a metal moments that are too large, or that the real one lacks, and can choose the wrong order."], "caution": "Some of these results are doubtful; see the notes after them.", "values": {"band_gap_eV": 0.0}, "structure": {"cell": {"a": 4.158, "c": 7.807}, "sites": [["Ca", "1a", 0, 0, 0], ["Pu", "1b", 0, 0, 0.5], ["Pd", "2d", "1/3", "2/3", 0.2472], ["P", "2d", "1/3", "2/3", 0.7347]], "relaxed_in": "r²SCAN", "starting_structure": "a calculated one from the Alexandria database"}, "ground_state": {"method": "r²SCAN", "program": "dft", "energy_above_hull_meV_per_atom": 0, "band_gap_eV": 0.0, "band_gap_with_spin_orbit_eV": 0.0, "magnetic_order": "antiferromagnetic"}, "notes_on_the_results": {"notes": ["HSE06's state is the lower of two that were found with the d or f orbitals filled differently, by 1 meV per atom."]}, "run_times": {"this_property": ["HSE06 single point with band energies, 3 runs (12 atoms, 80 k-points, bands at 8 k-points, spin-polarised): 12 to 75 min each on 16 vCPUs, summing to 1.7 h.", "PBEsol+U single point, 4 runs (12 atoms, 15 k-points, spin-polarised): 9 to 71 s each on 4 vCPUs (Intel Xeon), summing to 2.9 min.", "PBEsol+U search for the lowest filling of the orbitals (12 atoms, 15 k-points, spin-polarised, light settings): 4.3 min on 4 vCPUs (Intel Xeon).", "HSE06 single point with band energies, with its SCF unconverged, 2 runs (12 atoms, 80 k-points, bands at 8 k-points, spin-polarised): 7.8 to 9.5 min each on 16 vCPUs (Intel Xeon).", "Together these used 32 vCPU-hours."]}}